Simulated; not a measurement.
{"formula": "ZnBeI4", "space_group": "I222", "property": "spin–orbit splittings at the band edges", "method": {"name": "r²SCAN with spin–orbit coupling", "program": "dft", "known_error": "In our tests on 11 semiconductors with no atom heavier than tellurium, r²SCAN's split-off energies were typically 5% under the measured ones (in Carrier and Wei, arXiv:cond-mat/0403409), while its gaps are usually too narrow, and its spin splittings have had only one test against measurement (Sakano et al., arXiv:1205.3005)."}, "notes": ["The bands, and so the gap, were made self-consistent with spin–orbit coupling, with no atom moved.", "Coordinates of k are in the reciprocal axes of the conventional cell.", "The remaining notes are on the crystal's structure and ground state.", "The gap of a halide in r²SCAN+rVV10 is typically 25 to 35% too narrow, by our tests.", "With spin–orbit coupling a gap in r²SCAN+rVV10 is usually too narrow, so it needn't be nearer the real one than the gap without."], "caution": "Some of these results are doubtful; see the notes after them.", "structure": {"cell": {"a": 6.323, "b": 6.067, "c": 11.266}, "sites": [["Zn", "2a", 0, 0, 0], ["Be", "2b", 0.5, 0, 0], ["I", "8k", 0.2285, 0.27, 0.3771]], "relaxed_in": "r²SCAN+rVV10", "starting_structure": "a calculated one from the Open Quantum Materials Database"}, "values": {"r²SCAN_gap_without_the_coupling_eV": 3.45, "r²SCAN_gap_with_the_coupling_eV": 3.1, "valence_top_at": "Γ", "conduction_bottom_at": "zone-boundary point k = (0, 0, 1)", "valence_spin_splitting_meV": 0, "valence_spin_splitting_coefficient_α_eV_Å": 0.07, "conduction_spin_splitting_meV": 0, "conduction_spin_splitting_coefficient_α_eV_Å": "under 0.05"}, "ground_state": {"method": "r²SCAN+rVV10", "program": "dft", "energy_above_hull_meV_per_atom": 26, "magnetic_order": "none"}, "notes_on_the_results": {"notes": ["Without the coupling, the valence edge at Γ has three levels within 353 meV. With it, the second pair of levels there lies 221 meV lower than the first, and the third 1.04 eV lower. The closest fit to one threefold level has a split-off energy of 882 meV. That doesn't count as a value, since levels so far apart may be unrelated, and fit by chance.", "Without the coupling, the conduction edge isn't a threefold level that lies clear of the other bands, so it gets no split-off energy.", "Spins at the valence edge: the band's two branches lie within 1 meV of each other. Near Γ they part by 2αk, with a linear coefficient α of 0.07 eV Å along [1 0 0] and next to nothing across it. The spins keep mostly to one axis, along [1 0 0]. Their component along it makes up 100% of their squared length, with each direction of k weighted by its splitting squared. But the spin–orbit field that splits the branches keeps less to one axis than the spins do, since they follow it more fully along some axes than along others. The field's share, which is the largest α² over the sum of α² along α's three principal axes, is 97%, and counts as the overall share. Rashba's pattern makes up 0% of the spins' squared length, with the same weights.", "Spins at the conduction edge: the band's two branches lie within 1 meV of each other. Near the zone-boundary point k = (0, 0, 1) they have no splitting that is linear in k, or one with a coefficient under 0.05 eV Å. The fit gives about 0.017, which is too small to be resolved here."]}, "run_times": {"this_property": ["r²SCAN single point, 2 runs (6 atoms): 11 s (48 k-points) and 23 s (180 k-points) on 4 vCPUs (Intel Xeon).", "r²SCAN single point with band energies, 2 runs (6 atoms, 48 k-points): 21 s (bands at 37 k-points) and 31 s (bands at 76 k-points) on 4 vCPUs (Intel Xeon).", "r²SCAN+SOC single point with band energies (6 atoms, 48 k-points, with a search for the band edges over many further k-points): 37 s on 16 vCPUs (Intel Xeon).", "Together these used 16 vCPU-minutes."]}}